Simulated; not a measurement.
{"formula": "V5Cr6Mn", "space_group": "Cmmm", "property": "Bader charges", "method": {"name": "r²SCAN, with Bader's analysis of the density", "program": "our DFT code", "known_error": "In our tests on over 100 crystals, our DFT code's and VASP's mean charges of an element differed by 0.01 e in the median, and by about 0.3 e at most, in perchlorates, where our DFT code's match a calculation with all the electrons."}, "notes": ["Sites are numbered by element in the order of the structure's list, and are given only where an element's atoms differ by 0.05 e or more.", "A Bader charge is not an oxidation state: in a salt it's usually smaller, and in an alloy it also counts how the atoms share the space.", "Our own script averages the atoms' charges, and gives any maximum of the density on a bond between two like atoms of a non-metal or metalloid to those atoms.", "Electrons between the atoms, as in an electride, count as an atom's unless the density has a maximum there.", "The remaining notes are on the crystal's structure and ground state.", "r²SCAN puts the magnetic metals Cr, Fe and Co too low in energy beside many of their compounds, so one that has been made can seem unstable, most of all where that element is among its competing phases.", "r²SCAN can give a metal moments that are too large, or that the real one lacks, and can choose the wrong order."], "values": {"mean_charges_e": {"V": 0.46, "Cr": -0.32, "Mn": -0.37}, "charges_of_unlike_sites_e": {"Cr1": -0.28, "Cr2": -0.34}, "mean_basin_volumes_Å3": {"V": 11.6, "Cr": 13.7, "Mn": 13.9}}, "structure": {"cell": {"a": 4.175, "b": 12.523, "c": 5.898}, "sites": [["V", "2a", 0, 0, 0], ["V", "4i", 0, 0.333, 0], ["V", "4j", 0, 0.3332, 0.5], ["Cr", "4l", 0, 0.5, 0.2493], ["Cr", "8n", 0, 0.1668, 0.2505], ["Mn", "2d", 0, 0, 0.5]], "relaxed_in": "r²SCAN", "starting_structure": "a calculated one from the Alexandria database"}, "ground_state": {"method": "r²SCAN", "program": "our DFT code", "energy_above_hull_meV_per_atom": 37, "magnetic_order": "ferrimagnetic"}, "run_times": {"this_property": ["Our DFT code, r²SCAN single point with Bader charges (12 atoms, 560 k-points, spin-polarised): 62 s on 16 vCPUs (Intel Xeon)."]}}